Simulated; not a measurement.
{"material": "amorphous SiO₂/largely crystalline HfO₂ with an oxide layer of 75% Sn and 25% Ce", "family": "dipole layers between amorphous silica and largely crystalline hafnia", "design": {"dopant": "Sn", "codopant": "Ce", "share": 25}, "added_cations_1e14_per_cm2": {"Ce": 1.81, "Sn": 5.44}, "method": "Learned potentials made this structure. NEP89 quenched the two films, and PET-MAD relaxed them, and then, with every mass set to 25 u, melted the middle of the stack at 5000 K, held it at 3200 K for 4.5 ps, cooled it to 1400 K in 9 ps and then to 100 K, and relaxed it. r²SCAN at 500 eV (PAW, Γ point, dipole correction) then relaxed it for up to 12 steps, towards 0.12 eV/Å. Atoms tagged 0 stayed where the potentials put them, and those tagged 2 moved as one body. The undoped stacks' and crystalline oxides' values were calculated beforehand in the DFT code, with the same PAW files. A threshold shift is the vacuum step of a blank, which is the same stack with a layer of HfO₂, less this stack's.", "check_against_measurements": "This method missed its check: for six elements, differences between mean shifts were 0.32 V off, where 0.25 was allowed and predicting no change gives 0.44. That supports a large change's direction, and not its size. The other quantities are unchecked. No measured shift was compared for Ce. No measured shift was compared for Sn.", "limits": "There is no silicon channel, gate metal or fixed charge, and the layer was put at the interface by hand. The potentials have no explicit long-range electrostatics. PET-MAD's energies favour large dipoles more than r²SCAN's do, so it probably exaggerates differences between layers. The slab's free faces can set its gap. The melt's height is fixed by an assumed volume for each oxide, which the added thickness mostly repeats.", "note": "This is one small glass. Its step scatters from glass to glass by 0.6 to 1.2 V, depending on the layer, so only the mean of many is a prediction. A state's shares are as the DFT code divides it among the atoms, and another division would give other shares.", "zero_of_the_shifts": "The blank only adds HfO₂ to HfO₂, which should shift nothing, yet its vacuum step lies 0.26 ± 0.05 V from that of the stack with no layer, for an unknown cause. So the zero of these shifts is unsure by about that much, and those from the blank were mostly more negative than the measured ones. This layer's mean shift is negative from the blank and positive from the stack with no layer, so the calculation doesn't show which way it moves a threshold.", "threshold_shift_of_all_cells_V": {"mean": -0.17, "standard_error": 0.061, "cells": 120, "mean_from_the_stack_with_no_layer": 0.108}, "r2SCAN": {"vacuum_step_hafnia_less_silica_eV": -1.667, "slab_gap_eV": 1.661, "highest_filled_state_shares": {"O": 0.95, "Si": 0.0, "Hf": 0.04, "Sn": 0.01, "Ce": 0.0}, "lowest_empty_state_shares": {"O": 0.03, "Si": 0.0, "Hf": 0.0, "Sn": 0.0, "Ce": 0.97}, "threshold_shift_V": -0.337, "largest_force_left_eV_per_angstrom": 0.098, "dopants": {"Ce": {"effective_coordination_number": 4.2, "oxygen_bond_angstrom": 2.212, "share_of_its_oxygens_on_Si": 0.67, "share_of_its_oxygens_on_Hf": 0.56}, "Sn": {"effective_coordination_number": 5.12, "oxygen_bond_angstrom": 2.044, "share_of_its_oxygens_on_Si": 0.33, "share_of_its_oxygens_on_Hf": 0.67}}, "Si_O_Si_bridges": 40, "oxygens_on_one_Si": 17, "O_O_bonds": 0}, "structure_from_the_learned_potentials": {"cell_angstrom": [10.5, 10.5, 30.0], "elements": "O O Si O Si Si Si O O O O Si O O O O O O O Si O Si O Si O Si Si O O Si O Si O O O O O Si O O Si O Si Si O O Si O O O O Si Si O O O Si O Si O O O O O O O O Si O Si Si O Hf O O Hf O Hf O O Hf O Hf O O O O O Hf Hf O O Hf O O O O Hf O O Hf O O O O O O O Hf Hf O O O O Hf O Hf O Hf Hf O O Hf Hf Hf O O Hf O O Hf O Hf O O O O Hf O Hf O O O O Sn O Sn O O O O O Ce Sn Sn O Sn O O O O O Ce O Sn O O O", "tags": "011100011011011010010101011011011011110001000101111110110001100010011101221111111222212112211211212112111122122121222221122211212222211122112121111111111111111111111111", "positions_angstrom": [[1.367, 3.552, 9.191], [0.951, 4.912, 11.342], [6.684, 5.175, 9.746], [5.007, 2.694, 12.428], [2.68, 0.043, 7.396], [1.785, 3.06, 7.695], [7.221, 2.867, 6.08], [7.746, 2.559, 12.634], [8.422, 9.164, 13.529], [1.906, 1.447, 7.628], [2.96, 0.715, 12.711], [3.644, 9.563, 16.592], [5.672, 4.278, 8.783], [6.226, 9.238, 11.301], [5.714, 7.314, 12.879], [3.459, 10.0, 8.742], [9.608, 6.271, 15.551], [0.466, 3.497, 6.77], [2.461, 7.602, 8.721], [3.615, 6.422, 16.749], [6.526, 1.433, 5.678], [8.624, 7.064, 16.622], [8.234, 2.994, 7.432], [7.021, 10.448, 10.572], [9.153, 5.465, 6.702], [5.485, 7.777, 11.358], [9.34, 2.401, 12.901], [6.089, 9.77, 6.912], [8.409, 0.364, 11.272], [6.461, 2.672, 11.645], [8.081, 5.749, 9.02], [0.237, 8.668, 10.994], [10.377, 2.611, 11.594], [5.876, 3.805, 6.293], [10.147, 4.915, 19.376], [9.154, 8.521, 11.277], [6.105, 6.504, 10.499], [1.146, 3.413, 10.841], [10.291, 7.312, 8.015], [7.688, 7.738, 7.49], [4.943, 3.433, 7.603], [9.774, 3.288, 14.179], [8.811, 6.591, 7.823], [9.366, 3.856, 6.55], [3.839, 0.305, 6.248], [3.961, 8.12, 10.843], [5.399, 0.698, 6.645], [2.589, 2.886, 11.354], [1.084, 5.95, 13.805], [9.318, 6.035, 12.524], [10.407, 10.056, 18.882], [0.422, 6.058, 12.312], [0.698, 5.873, 15.362], [5.242, 8.067, 8.702], [6.865, 4.075, 10.92], [3.307, 10.015, 15.074], [3.756, 8.474, 9.274], [8.5, 3.417, 5.16], [6.584, 8.789, 8.08], [2.804, 2.791, 14.026], [1.004, 7.358, 11.502], [1.533, 9.385, 7.099], [3.312, 3.668, 7.393], [7.314, 9.8, 9.129], [6.266, 1.392, 10.631], [0.505, 9.265, 9.492], [5.182, 1.82, 7.835], [9.222, 9.937, 12.321], [0.892, 4.374, 16.064], [3.434, 2.26, 12.592], [1.046, 8.33, 8.278], [9.54, 0.808, 13.427], [8.406, 9.666, 23.306], [4.908, 0.602, 24.833], [6.756, 9.507, 19.28], [10.15, 3.115, 20.486], [1.441, 9.512, 21.213], [4.692, 5.263, 19.325], [2.916, 5.982, 18.135], [6.27, 6.544, 19.909], [8.12, 5.512, 19.51], [10.153, 5.534, 23.024], [1.401, 4.415, 23.31], [3.156, 0.278, 23.021], [3.154, 5.526, 23.015], [1.172, 6.859, 21.256], [10.156, 0.284, 23.013], [5.105, 3.026, 16.328], [1.62, 5.63, 19.726], [6.655, 7.002, 24.406], [1.403, 0.6, 24.834], [8.578, 9.536, 21.076], [4.888, 0.034, 19.419], [1.401, 3.042, 24.784], [4.939, 1.511, 20.942], [4.845, 10.494, 17.204], [4.9, 3.044, 24.788], [8.694, 10.179, 15.313], [3.153, 3.0, 22.828], [2.136, 9.904, 17.298], [6.534, 2.77, 20.572], [8.402, 5.854, 24.84], [1.405, 4.136, 21.192], [7.869, 5.856, 17.437], [7.809, 8.117, 15.733], [1.141, 1.772, 20.391], [10.154, 8.257, 22.827], [6.654, 8.255, 22.823], [6.852, 8.215, 20.77], [10.155, 7.004, 24.412], [4.905, 5.853, 24.829], [0.109, 9.17, 15.467], [10.156, 3.008, 22.826], [10.253, 1.038, 15.88], [3.155, 6.999, 24.402], [3.155, 8.252, 22.819], [10.156, 1.75, 24.408], [6.656, 0.283, 23.016], [6.656, 1.748, 24.411], [3.088, 2.572, 20.732], [1.193, 7.706, 19.09], [8.406, 0.601, 24.834], [1.404, 9.666, 23.305], [3.155, 1.749, 24.412], [10.388, 8.321, 20.665], [4.955, 4.082, 21.11], [8.404, 8.296, 24.779], [2.989, 8.247, 20.695], [4.904, 8.294, 24.777], [8.407, 3.042, 24.781], [4.904, 4.411, 23.309], [6.656, 5.53, 23.018], [8.405, 4.418, 23.311], [4.934, 9.22, 21.195], [3.75, 8.944, 19.036], [8.259, 4.185, 21.087], [1.407, 8.294, 24.778], [4.906, 9.665, 23.305], [6.301, 1.544, 18.792], [6.51, 4.598, 16.434], [1.407, 5.853, 24.835], [8.478, 1.796, 20.354], [6.65, 3.004, 22.83], [6.892, 5.384, 14.752], [1.344, 1.1, 18.36], [2.108, 1.951, 16.604], [0.695, 8.492, 17.279], [5.134, 5.829, 17.329], [3.458, 5.343, 15.52], [3.534, 6.359, 20.516], [8.076, 0.215, 17.263], [3.949, 7.979, 16.488], [1.569, 0.349, 14.32], [8.446, 0.174, 19.197], [3.094, 3.446, 15.855], [0.428, 9.839, 12.158], [9.891, 2.934, 16.208], [8.652, 7.093, 20.586], [1.557, 6.928, 16.263], [3.182, 1.156, 19.197], [3.086, 3.906, 19.279], [7.01, 0.736, 15.014], [7.701, 6.949, 13.541], [7.89, 3.091, 16.611], [6.401, 1.384, 16.742], [6.544, 4.154, 19.014], [10.328, 2.486, 18.269], [9.402, 7.778, 17.832]]}, "structure_after_r2SCAN": {"cell_angstrom": [10.5, 10.5, 30.0], "elements": "O O Si O Si Si Si O O O O Si O O O O O O O Si O Si O Si O Si Si O O Si O Si O O O O O Si O O Si O Si Si O O Si O O O O Si Si O O O Si O Si O O O O O O O O Si O Si Si O Hf O O Hf O Hf O O Hf O Hf O O O O O Hf Hf O O Hf O O O O Hf O O Hf O O O O O O O Hf Hf O O O O Hf O Hf O Hf Hf O O Hf Hf Hf O O Hf O O Hf O Hf O O O O Hf O Hf O O O O Sn O Sn O O O O O Ce Sn Sn O Sn O O O O O Ce O Sn O O O", "tags": "011100011011011010010101011011011011110001000101111110110001100010011101221111111222212112211211212112111122122121222221122211212222211122112121111111111111111111111111", "positions_angstrom": [[1.367, 3.552, 9.191], [1.166, 4.974, 11.319], [6.698, 5.171, 9.723], [5.242, 2.796, 12.438], [2.68, 0.043, 7.396], [1.785, 3.06, 7.695], [7.221, 2.867, 6.08], [7.989, 2.63, 12.59], [8.62, 9.355, 13.543], [1.906, 1.447, 7.628], [3.186, 0.836, 12.604], [4.121, 9.761, 16.506], [5.672, 4.278, 8.783], [6.386, 9.199, 11.354], [5.838, 7.276, 12.867], [3.459, 10.0, 8.742], [10.085, 6.441, 15.502], [0.466, 3.497, 6.77], [2.461, 7.602, 8.721], [4.078, 6.606, 16.624], [6.526, 1.433, 5.678], [9.091, 7.23, 16.534], [8.234, 2.994, 7.432], [7.138, 10.429, 10.595], [9.153, 5.465, 6.702], [5.544, 7.776, 11.366], [9.582, 2.511, 12.888], [6.089, 9.77, 6.912], [8.574, 0.37, 11.196], [6.673, 2.698, 11.636], [8.081, 5.749, 9.02], [0.345, 8.691, 11.005], [10.59, 2.668, 11.574], [5.876, 3.805, 6.293], [10.652, 5.13, 19.263], [9.282, 8.518, 11.389], [6.098, 6.487, 10.481], [1.328, 3.473, 10.828], [10.291, 7.312, 8.015], [7.688, 7.738, 7.49], [4.943, 3.433, 7.603], [10.066, 3.413, 14.13], [8.811, 6.591, 7.823], [9.366, 3.856, 6.55], [3.839, 0.305, 6.248], [4.029, 8.183, 10.855], [5.399, 0.698, 6.645], [2.812, 3.004, 11.299], [1.5, 6.068, 13.723], [9.615, 6.111, 12.605], [10.891, 10.254, 18.792], [0.698, 6.124, 12.304], [1.146, 6.015, 15.287], [5.242, 8.067, 8.702], [7.015, 4.074, 10.857], [3.786, 10.261, 14.999], [3.756, 8.474, 9.274], [8.5, 3.417, 5.16], [6.584, 8.789, 8.08], [3.089, 2.887, 13.989], [1.201, 7.425, 11.449], [1.533, 9.385, 7.099], [3.312, 3.668, 7.393], [7.314, 9.8, 9.129], [6.402, 1.38, 10.692], [0.505, 9.265, 9.492], [5.182, 1.82, 7.835], [9.418, 10.07, 12.315], [1.332, 4.51, 15.963], [3.669, 2.384, 12.53], [1.046, 8.33, 8.278], [9.793, 0.925, 13.378], [8.928, 9.931, 23.196], [5.43, 0.867, 24.723], [7.266, 9.761, 19.201], [10.646, 3.361, 20.391], [1.956, 9.754, 21.095], [5.192, 5.51, 19.217], [3.396, 6.192, 18.026], [6.778, 6.799, 19.784], [8.625, 5.758, 19.414], [10.675, 5.799, 22.914], [1.923, 4.68, 23.2], [3.678, 0.543, 22.911], [3.676, 5.791, 22.905], [1.686, 7.105, 21.154], [10.678, 0.548, 22.903], [5.545, 3.219, 16.232], [2.12, 5.867, 19.627], [7.178, 7.267, 24.296], [1.926, 0.865, 24.724], [9.099, 9.791, 20.972], [5.377, 0.261, 19.333], [1.923, 3.308, 24.674], [5.437, 1.759, 20.86], [5.317, 10.694, 17.129], [5.422, 3.309, 24.678], [9.084, 10.326, 15.3], [3.675, 3.265, 22.718], [2.593, 10.076, 17.193], [7.02, 3.021, 20.471], [8.925, 6.119, 24.73], [1.924, 4.371, 21.08], [8.346, 6.025, 17.349], [8.244, 8.293, 15.706], [1.627, 2.014, 20.293], [10.676, 8.522, 22.717], [7.176, 8.52, 22.713], [7.36, 8.448, 20.666], [10.677, 7.269, 24.302], [5.427, 6.118, 24.719], [0.546, 9.31, 15.351], [10.678, 3.272, 22.716], [10.694, 1.194, 15.776], [3.678, 7.264, 24.292], [3.677, 8.517, 22.709], [10.678, 2.015, 24.298], [7.178, 0.548, 22.906], [7.178, 2.014, 24.301], [3.587, 2.809, 20.632], [1.689, 7.913, 18.985], [8.928, 0.866, 24.724], [1.927, 9.931, 23.195], [3.677, 2.014, 24.302], [10.896, 8.565, 20.561], [5.472, 4.349, 21.009], [8.926, 8.561, 24.669], [3.5, 8.477, 20.597], [5.426, 8.559, 24.667], [8.929, 3.307, 24.671], [5.426, 4.676, 23.199], [7.178, 5.795, 22.908], [8.927, 4.683, 23.201], [5.442, 9.454, 21.085], [4.25, 9.161, 18.922], [8.767, 4.44, 20.983], [1.929, 8.559, 24.668], [5.428, 9.93, 23.195], [6.753, 1.792, 18.703], [6.965, 4.79, 16.357], [1.929, 6.118, 24.725], [8.964, 2.044, 20.268], [7.172, 3.269, 22.72], [7.346, 5.598, 14.701], [1.822, 1.28, 18.302], [2.567, 2.119, 16.576], [1.18, 8.642, 17.163], [5.607, 6.051, 17.207], [3.908, 5.484, 15.43], [4.026, 6.587, 20.403], [8.549, 0.448, 17.217], [4.401, 8.169, 16.354], [1.941, 0.43, 14.282], [8.958, 0.415, 19.132], [3.529, 3.592, 15.78], [0.593, 9.91, 12.087], [10.321, 3.084, 16.14], [9.157, 7.34, 20.486], [2.038, 7.084, 16.146], [3.658, 1.353, 19.135], [3.63, 4.108, 19.159], [7.422, 0.901, 14.976], [7.937, 7.177, 13.385], [8.331, 3.266, 16.544], [6.845, 1.606, 16.679], [7.04, 4.396, 18.913], [10.777, 2.647, 18.177], [9.891, 7.951, 17.738]]}, "run_times": ["melt and quench of 2 cells with the learned potential PET-MAD, 64 runs (168 atoms): 2,030 to 7,468 s each on 4 vCPUs (AMD EPYC, Intel Xeon).", "r²SCAN relaxation, 128 runs (168 atoms): 374 to 7,427 s each on 16 vCPUs (AMD EPYC, Intel Xeon).", "HSE06 single point, 3 runs (168 atoms): 549 to 1,929 s each on 16 vCPUs (AMD EPYC, Intel Xeon)."]}